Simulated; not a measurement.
{"formula": "Th(SO4)(OH)2", "space_group": "Pnma", "property": "a calculation that gave no result", "of": {"calculation": "Bader's analysis"}, "method": {"name": "Bader's analysis, for the crystal as relaxed in r²SCAN", "program": "dft"}, "notes": ["The remaining notes are on the crystal's structure and ground state.", "The gap in r²SCAN is typically 20 to 30% too narrow, by our tests."], "structure": {"cell": {"a": 11.752, "b": 6.065, "c": 7.11}, "sites": [["Th", "4c", 0.0633, 0.25, 0.1484], ["H", "8d", 0.1603, -0.0178, 0.8338], ["S", "4c", 0.3609, 0.25, 0.948], ["O", "4c", 0.272, 0.25, 0.0956], ["O", "4c", 0.4735, 0.25, 0.0375], ["O", "8d", 0.0881, 0.5023, 0.8979], ["O", "8d", 0.1539, 0.5516, 0.3297]], "relaxed_in": "r²SCAN", "starting_structure": "a measured one from the Crystallography Open Database"}, "ground_state": {"method": "r²SCAN", "program": "dft", "energy_above_hull_meV_per_atom": 0, "magnetic_order": "none"}, "notes_on_the_results": {"notes": ["The DFT code has no result, since this run didn't finish."]}, "run_times": {"this_calculation": ["r²SCAN single point with Bader charges, stopped by an error, 3 runs (40 atoms, 72 k-points): 3.0 to 4.4 min each on 16 vCPUs (AMD EPYC), summing to 10 min."]}}